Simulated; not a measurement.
{"series": "Crystals in Fm-3m with 1 Al, 1 Ti and 2 X in the primitive cell: Hall coefficients", "what_changes": "the element X, and at times its site or the structure's type", "about": "These values are gathered from the members' own records, and the series may have further members that aren't given here. A pair of members is compared in the methods that have both. The methods disagree on it if two put it in opposite orders, each by more than any stated margin, and it's otherwise too close to tell if one is within that margin. Signs are counted likewise. A percentage is null where the mean size is within the margin. Agreement between methods doesn't show that they're right.", "quantities": [{"quantity": "the mean weak-field Hall coefficient at 295 K, for equal mean free paths, in 1e-10 m³/C", "methods_and_checks": ["Plane-wave PAW DFT, on perfect crystals at zero pressure, some of which may really be disordered, or stable only at another pressure or temperature. The main method is r²SCAN. Every method takes the main one's 0 K lattice. The transport is semiclassical, and the scattering isn't calculated: all states are assumed to have equal paths. The mean is a third of the Hall tensor's trace, and is negative for electrons. Our Hall coefficients missed their lab check, which was fixed beforehand for equal paths. In 15 nonmagnetic compounds at room temperature, two of them silicides and none an aluminide, the main method's differed from the measured ones by a median 59%, with one sign wrong, and 5 of 14 elements' signs were wrong too. For equal times the compounds' differed by 57%, with no sign wrong. With the phonons' own scattering they differed by 39%, with no sign wrong, in the 14 that gave a value. Most of the measurements are of films or were read off figures, and three doubtful ones were left out. Other studies of three of our worst misses, which we looked for only afterwards, differ from those used by up to tenfold and lie nearer to ours, so these figures may overstate our errors up to twofold."], "members": [{"member": "Cu2TiAl (Fm-3m)", "r²SCAN": -1.97, "PBEsol": -1.93, "LAK": -1.93, "HSE06": -1.88}, {"member": "Au2TiAl (Fm-3m)", "note": "In HSE06 the program warned of a possible lower state, with a gap or unpaired spins, though true metals can get that warning too. None was searched for. Its lattice has imaginary harmonic phonons at 295 K in r²SCAN and PBEsol, of up to 3.3i meV. Whether the real crystal keeps this structure wasn't calculated.", "r²SCAN": -3.85, "PBEsol": -4.22, "LAK": -3.86, "HSE06": -3.96, "r²SCAN with spin–orbit coupling": -3.88}], "agreement": {"margin": 0.05, "all methods": {"on_each_member's_sign": {"agree": 2, "disagree": 0}, "on_each_pair's_order": {"agree": 1, "disagree": 0}}, "PBEsol against r²SCAN": {"on_each_member's_sign": {"agree": 2, "disagree": 0}, "on_each_pair's_order": {"agree": 1, "disagree": 0}, "mean_difference": -0.165, "mean_absolute_difference_as_percent_of_the_mean_size": 7.0, "mean_absolute_difference_in_changes_between_members_as_percent_of_their_mean_size": 21.8}, "LAK against r²SCAN": {"on_each_member's_sign": {"agree": 2, "disagree": 0}, "on_each_pair's_order": {"agree": 1, "disagree": 0}, "mean_difference": 0.015, "mean_absolute_difference_as_percent_of_the_mean_size": 0.9, "mean_absolute_difference_in_changes_between_members_as_percent_of_their_mean_size": 2.7}, "HSE06 against r²SCAN": {"on_each_member's_sign": {"agree": 2, "disagree": 0}, "on_each_pair's_order": {"agree": 1, "disagree": 0}, "mean_difference": -0.01, "mean_absolute_difference_as_percent_of_the_mean_size": 3.4, "mean_absolute_difference_in_changes_between_members_as_percent_of_their_mean_size": 10.6}}}, {"quantity": "the mean weak-field Hall coefficient at 295 K, for equal relaxation times, in 1e-10 m³/C", "methods_and_checks": ["Plane-wave PAW DFT, on perfect crystals at zero pressure, some of which may really be disordered, or stable only at another pressure or temperature. The main method is r²SCAN. Every method takes the main one's 0 K lattice. The transport is semiclassical, and the scattering isn't calculated: all states are assumed to have equal times. The mean is a third of the Hall tensor's trace, and is negative for electrons. Our Hall coefficients missed their lab check, which was fixed beforehand for equal paths. In 15 nonmagnetic compounds at room temperature, two of them silicides and none an aluminide, the main method's differed from the measured ones by a median 59%, with one sign wrong, and 5 of 14 elements' signs were wrong too. For equal times the compounds' differed by 57%, with no sign wrong. With the phonons' own scattering they differed by 39%, with no sign wrong, in the 14 that gave a value. Most of the measurements are of films or were read off figures, and three doubtful ones were left out. Other studies of three of our worst misses, which we looked for only afterwards, differ from those used by up to tenfold and lie nearer to ours, so these figures may overstate our errors up to twofold."], "members": [{"member": "Cu2TiAl (Fm-3m)", "r²SCAN": -2.1, "PBEsol": -2.09, "LAK": -2.05, "HSE06": -1.98}, {"member": "Au2TiAl (Fm-3m)", "note": "In HSE06 the program warned of a possible lower state, with a gap or unpaired spins, though true metals can get that warning too. None was searched for. Its lattice has imaginary harmonic phonons at 295 K in r²SCAN and PBEsol, of up to 3.3i meV. Whether the real crystal keeps this structure wasn't calculated.", "r²SCAN": -3.94, "PBEsol": -3.81, "LAK": -3.94, "HSE06": -4.03, "r²SCAN with spin–orbit coupling": -3.93}], "agreement": {"margin": 0.05, "all methods": {"on_each_member's_sign": {"agree": 2, "disagree": 0}, "on_each_pair's_order": {"agree": 1, "disagree": 0}}, "PBEsol against r²SCAN": {"on_each_member's_sign": {"agree": 2, "disagree": 0}, "on_each_pair's_order": {"agree": 1, "disagree": 0}, "mean_difference": 0.07, "mean_absolute_difference_as_percent_of_the_mean_size": 2.3, "mean_absolute_difference_in_changes_between_members_as_percent_of_their_mean_size": 6.5}, "LAK against r²SCAN": {"on_each_member's_sign": {"agree": 2, "disagree": 0}, "on_each_pair's_order": {"agree": 1, "disagree": 0}, "mean_difference": 0.025, "mean_absolute_difference_as_percent_of_the_mean_size": 0.8, "mean_absolute_difference_in_changes_between_members_as_percent_of_their_mean_size": 2.7}, "HSE06 against r²SCAN": {"on_each_member's_sign": {"agree": 2, "disagree": 0}, "on_each_pair's_order": {"agree": 1, "disagree": 0}, "mean_difference": 0.015, "mean_absolute_difference_as_percent_of_the_mean_size": 3.5, "mean_absolute_difference_in_changes_between_members_as_percent_of_their_mean_size": 11.4}}}, {"quantity": "the mean weak-field Hall coefficient at 295 K, for the phonons' own scattering, in 1e-10 m³/C", "methods_and_checks": ["Plane-wave PAW DFT, on perfect crystals at zero pressure, some of which may really be disordered, or stable only at another pressure or temperature. The main method is r²SCAN. The linearised Boltzmann equation was solved at 295 K, at each functional's own 0 K lattice and without spin–orbit coupling, with harmonic phonons and their couplings from density-functional perturbation theory. It leaves out thermal expansion, anharmonicity, defects and all other scattering. The mean is a third of the Hall tensor's trace, and is negative for electrons. Our Hall coefficients missed their lab check, which was fixed beforehand for equal paths. In 15 nonmagnetic compounds at room temperature, two of them silicides and none an aluminide, the main method's differed from the measured ones by a median 59%, with one sign wrong, and 5 of 14 elements' signs were wrong too. For equal times the compounds' differed by 57%, with no sign wrong. With the phonons' own scattering they differed by 39%, with no sign wrong, in the 14 that gave a value. Most of the measurements are of films or were read off figures, and three doubtful ones were left out. Other studies of three of our worst misses, which we looked for only afterwards, differ from those used by up to tenfold and lie nearer to ours, so these figures may overstate our errors up to twofold."], "members": [{"member": "Cu2TiAl (Fm-3m)", "r²SCAN": -2.07, "PBEsol": -2.06, "RPBE": -2.23}, {"member": "Au2TiAl (Fm-3m)", "note": "In HSE06 the program warned of a possible lower state, with a gap or unpaired spins, though true metals can get that warning too. None was searched for. Its lattice has imaginary harmonic phonons at 295 K in r²SCAN and PBEsol, of up to 3.3i meV. Whether the real crystal keeps this structure wasn't calculated. There's no value in r²SCAN and PBEsol.", "RPBE": -4.25}]}, {"quantity": "the transverse magnetoresistance at 295 K, in 10 T and for a path of 10 nm, in %", "methods_and_checks": ["Plane-wave PAW DFT, on perfect crystals at zero pressure, some of which may really be disordered, or stable only at another pressure or temperature. The main method is r²SCAN. Every method takes the main one's 0 K lattice. The transport is semiclassical, and the scattering isn't calculated: all states are assumed to have equal paths. It's a mean over three axes at right angles, and has no lab check."], "members": [{"member": "Cu2TiAl (Fm-3m)", "r²SCAN": 0.16, "PBEsol": 0.17, "LAK": 0.16, "HSE06": 0.16}, {"member": "Au2TiAl (Fm-3m)", "note": "In HSE06 the program warned of a possible lower state, with a gap or unpaired spins, though true metals can get that warning too. None was searched for. Its lattice has imaginary harmonic phonons at 295 K in r²SCAN and PBEsol, of up to 3.3i meV. Whether the real crystal keeps this structure wasn't calculated.", "r²SCAN": 0.47, "PBEsol": 0.44, "LAK": 0.45, "HSE06": 0.4, "r²SCAN with spin–orbit coupling": 0.31}], "agreement": {"margin": 0.01, "all methods": {"on_each_member's_sign": {"agree": 2, "disagree": 0}, "on_each_pair's_order": {"agree": 1, "disagree": 0}}, "PBEsol against r²SCAN": {"on_each_member's_sign": {"agree": 2, "disagree": 0}, "on_each_pair's_order": {"agree": 1, "disagree": 0}, "mean_difference": -0.01, "mean_absolute_difference_as_percent_of_the_mean_size": 6.3, "mean_absolute_difference_in_changes_between_members_as_percent_of_their_mean_size": 12.9}, "LAK against r²SCAN": {"on_each_member's_sign": {"agree": 2, "disagree": 0}, "on_each_pair's_order": {"agree": 1, "disagree": 0}, "mean_difference": -0.01, "mean_absolute_difference_as_percent_of_the_mean_size": 3.2, "mean_absolute_difference_in_changes_between_members_as_percent_of_their_mean_size": 6.5}, "HSE06 against r²SCAN": {"on_each_member's_sign": {"agree": 2, "disagree": 0}, "on_each_pair's_order": {"agree": 1, "disagree": 0}, "mean_difference": -0.035, "mean_absolute_difference_as_percent_of_the_mean_size": 11.1, "mean_absolute_difference_in_changes_between_members_as_percent_of_their_mean_size": 22.6}}}]}